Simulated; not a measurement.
{"material": "amorphous Sr₀.₆Ti₀.₄O₁.₄ on GaN", "family": "amorphous insulators on GaN and silicon carbide", "design": {"channel": "GaN", "host": "Sr", "guest": "Ti", "share": 0.4, "nitrogen": 0}, "what": "one cell of amorphous Sr₀.₆Ti₀.₄O₁.₄", "formula": "Sr26Ti17O60", "method": "Quenched from the melt with the learned potential PET-MAD, which also gave the vibrations, and relaxed with its cell in r²SCAN (our DFT code). The gap with vibrations is from one snapshot, so its difference from the gap at rest is noisy. A gap is at Γ. It passes over one filled level for every 20 anions, and up to as many empty ones that are spread over fewer than ten atoms. The optical permittivity is from r²SCAN in VASP.", "check_against_measurements": {"summary": "Barriers for holes were compared with 18 photoemission values from three groups, mostly of simple oxides on GaN. A change of insulator within one group's values was 0.63 eV off, against 1.03 eV for predicting no change, but among the metal oxides alone it was hardly better than predicting no change. Barriers for electrons failed the same check (1.6 eV off, no better than no change), and oxynitrides, the interface's own dipole and the other properties are unchecked.", "properties": {"barrier for holes": {"bar": "missed, with an error in a change of 0.63 eV, where 0.5 was allowed and predicting no change gives 1.03", "least_change_taken_as_resolved": "0.65 eV"}}, "failed": {"barrier for electrons": "an error in a change of 1.63 eV, against a bar of 0.50 and 1.60 for predicting no change"}}, "known_limit": "Against 12 measured cases on GaN and SiC, ten of this method's conduction edges were within about 0.8 eV, as often high as low. MgO's was about 3 eV too low, and that of an oxide of Al and Ti 1.5 eV too high. So a change in the barrier for electrons between insulators was no better than predicting none.", "caveats": ["By our own rule, a cell is partly crystallised if its cations' strongest Bragg peak is over half a perfect crystal's. Glassy ones have 0.15 to 0.4 of it, and some lie between.", "The hybrid's gaps of these glasses can miss those of real films by about 2 eV either way. Silica's is 9.9 eV against a measured 8.9 (Afanas'ev and Stesmans, 2000), and MgO's barriers on GaN are 2.3 eV for holes and 0.1 for electrons, against a measured 1.2 and 2.8 (Supardan and colleagues, 2019)."], "quench_ps": 13.8, "partly_crystallised": false, "density_g_cm3": 4.043, "optical_permittivity_zz": 3.383, "gap_ev": {"r2scan": 3.725, "hse06": 4.855, "dielectric_dependent_pbe0": 5.972, "dielectric_dependent_pbe0_with_vibrations": 5.952}, "cations": {"Sr": {"anions_around": 6.385, "median_bond_angstrom": 2.569}, "Ti": {"anions_around": 4.529, "median_bond_angstrom": 1.85}}, "largest_force_left_ev_angstrom": 0.036, "structure_from_learned_potential": {"lattice_angstrom": [[11.956, 0.0, 0.0], [0.0, 11.956, 0.0], [0.0, 0.0, 11.956]], "sites_fractional": [["O", 0.7194, 0.264, 0.7126], ["Sr", 0.6451, 0.801, 0.5883], ["Sr", 0.7253, 0.0151, 0.344], ["O", 0.8784, 0.705, 0.1778], ["Sr", 0.8989, 0.87, 0.0424], ["O", 0.5132, 0.7999, 0.9427], ["O", 0.4435, 0.3603, 0.5139], ["Sr", 0.1199, 0.128, 0.4989], ["O", 0.0438, 0.7093, 0.7511], ["O", 0.0628, 0.5018, 0.5438], ["Sr", 0.4657, 0.2385, 0.3242], ["O", 0.7181, 0.4779, 0.0183], ["O", 0.3984, 0.3263, 0.8306], ["O", 0.5511, 0.3058, 0.1311], ["Ti", 0.9481, 0.6378, 0.8417], ["Sr", 0.124, 0.2766, 0.2143], ["O", 0.8403, 0.7481, 0.8754], ["O", 0.9437, 0.9653, 0.6451], ["Sr", 0.1621, 0.0019, 0.0188], ["O", 0.2277, 0.2927, 0.6203], ["O", 0.7656, 0.1806, 0.2107], ["Sr", 0.0923, 0.6859, 0.1605], ["O", 0.1517, 0.4879, 0.118], ["Ti", 0.0689, 0.2822, 0.9519], ["O", 0.3158, 0.3216, 0.2302], ["O", 0.122, 0.4104, 0.8847], ["O", 0.0092, 0.2063, 0.8377], ["O", 0.48, 0.0591, 0.9054], ["O", 0.3509, 0.9377, 0.1754], ["O", 0.8867, 0.5137, 0.776], ["Sr", 0.2372, 0.7402, 0.7816], ["Ti", 0.2272, 0.9167, 0.2617], ["Ti", 0.3994, 0.4748, 0.8403], ["O", 0.9588, 0.31, 0.0522], ["O", 0.7295, 0.9283, 0.748], ["O", 0.9709, 0.9624, 0.8564], ["O", 0.1758, 0.0688, 0.2238], ["Ti", 0.8727, 0.7699, 0.3146], ["O", 0.8354, 0.3751, 0.5425], ["Sr", 0.601, 0.43, 0.6313], ["Ti", 0.0257, 0.0253, 0.2641], ["O", 0.3388, 0.4883, 0.9865], ["O", 0.5482, 0.9227, 0.4504], ["O", 0.1913, 0.2048, 0.0008], ["O", 0.1142, 0.9469, 0.3872], ["Ti", 0.4777, 0.9201, 0.3108], ["Sr", 0.0431, 0.8169, 0.5476], ["O", 0.5355, 0.0559, 0.2665], ["Ti", 0.3628, 0.2434, 0.5701], ["Sr", 0.5853, 0.0922, 0.0769], ["Sr", 0.2847, 0.508, 0.5568], ["O", 0.3011, 0.5488, 0.7522], ["Sr", 0.6166, 0.0964, 0.7585], ["Ti", 0.8617, 0.8677, 0.7498], ["O", 0.2384, 0.7378, 0.5479], ["Sr", 0.8941, 0.4982, 0.1273], ["O", 0.2963, 0.9154, 0.8782], ["O", 0.7164, 0.4564, 0.2552], ["Sr", 0.0468, 0.3708, 0.6933], ["Ti", 0.4478, 0.9126, 0.8641], ["O", 0.0103, 0.5967, 0.9754], ["O", 0.2184, 0.6782, 0.9867], ["O", 0.9053, 0.9182, 0.297], ["O", 0.7585, 0.9896, 0.1011], ["Sr", 0.6494, 0.65, 0.917], ["Sr", 0.8349, 0.3069, 0.3449], ["O", 0.7478, 0.1708, 0.9673], ["O", 0.9961, 0.437, 0.3071], ["Sr", 0.2995, 0.1482, 0.8091], ["O", 0.2548, 0.7443, 0.2533], ["Sr", 0.3731, 0.2954, 0.0398], ["Sr", 0.6049, 0.6305, 0.3443], ["Ti", 0.8155, 0.2367, 0.5958], ["Sr", 0.3809, 0.9679, 0.5637], ["Sr", 0.8489, 0.5781, 0.576], ["Sr", 0.3321, 0.5125, 0.2266], ["O", 0.9606, 0.1871, 0.6304], ["O", 0.3357, 0.8806, 0.3876], ["O", 0.4074, 0.627, 0.4109], ["Ti", 0.2956, 0.7223, 0.4057], ["Sr", 0.4002, 0.7503, 0.097], ["O", 0.9953, 0.1546, 0.336], ["O", 0.654, 0.598, 0.5479], ["Ti", 0.0539, 0.5399, 0.4017], ["O", 0.4353, 0.145, 0.6615], ["O", 0.749, 0.1656, 0.4828], ["O", 0.5349, 0.8036, 0.2425], ["O", 0.1964, 0.5737, 0.3712], ["Sr", 0.7987, 0.3415, 0.8866], ["Ti", 0.6236, 0.4414, 0.136], ["O", 0.3271, 0.1487, 0.4588], ["O", 0.4828, 0.8915, 0.7187], ["O", 0.5234, 0.5552, 0.1547], ["Ti", 0.1802, 0.5308, 0.9796], ["O", 0.1011, 0.8801, 0.1647], ["O", 0.1529, 0.0484, 0.6973], ["Ti", 0.8291, 0.1241, 0.089], ["Ti", 0.0109, 0.064, 0.7417], ["O", 0.8472, 0.7683, 0.6367], ["O", 0.5409, 0.5213, 0.8092], ["O", 0.9731, 0.6774, 0.4002], ["O", 0.9764, 0.0636, 0.1115], ["O", 0.7457, 0.7742, 0.3849]]}, "structure_after_r2scan": {"lattice_angstrom": [[11.848, 0.535, 0.154], [0.535, 11.845, -0.039], [0.154, -0.039, 11.886]], "sites_fractional": [["O", 0.7115, 0.2671, 0.7145], ["Sr", 0.6358, 0.823, 0.5946], ["Sr", 0.7123, 0.0192, 0.3488], ["O", 0.8961, 0.7191, 0.1835], ["Sr", 0.9154, 0.8839, 0.0458], ["O", 0.5324, 0.8113, 0.9442], ["O", 0.4506, 0.3351, 0.51], ["Sr", 0.1163, 0.1279, 0.4916], ["O", 0.0637, 0.6959, 0.7434], ["O", 0.0664, 0.4902, 0.5374], ["Sr", 0.5166, 0.2565, 0.3154], ["O", 0.7235, 0.517, 0.0213], ["O", 0.4481, 0.2925, 0.8313], ["O", 0.5479, 0.3666, 0.1383], ["Ti", 0.9583, 0.647, 0.8362], ["Sr", 0.1492, 0.2828, 0.2244], ["O", 0.8516, 0.7658, 0.8854], ["O", 0.9077, 0.9802, 0.6498], ["Sr", 0.1927, 0.0126, 0.0292], ["O", 0.2303, 0.2817, 0.6158], ["O", 0.7356, 0.2, 0.2276], ["Sr", 0.1039, 0.6845, 0.1465], ["O", 0.1544, 0.4741, 0.1137], ["Ti", 0.071, 0.2799, 0.9508], ["O", 0.3395, 0.3067, 0.2332], ["O", 0.1354, 0.3935, 0.8704], ["O", 0.0619, 0.1777, 0.8371], ["O", 0.4394, 0.0497, 0.9098], ["O", 0.3407, 0.9423, 0.1755], ["O", 0.8816, 0.5328, 0.7766], ["Sr", 0.2623, 0.7166, 0.7724], ["Ti", 0.2165, 0.9078, 0.2674], ["Ti", 0.4338, 0.4433, 0.8473], ["O", 0.9385, 0.3269, 0.019], ["O", 0.6945, 0.9376, 0.7699], ["O", 0.9542, 0.9677, 0.8536], ["O", 0.1618, 0.0726, 0.2291], ["Ti", 0.8831, 0.784, 0.3217], ["O", 0.8224, 0.3819, 0.5497], ["Sr", 0.5963, 0.4423, 0.6165], ["Ti", 0.0128, 0.0441, 0.2581], ["O", 0.3499, 0.4448, 0.9832], ["O", 0.535, 0.9326, 0.4437], ["O", 0.1959, 0.2187, 0.0232], ["O", 0.115, 0.9442, 0.3898], ["Ti", 0.4647, 0.9394, 0.3059], ["Sr", 0.0433, 0.8246, 0.5646], ["O", 0.5221, 0.0668, 0.2465], ["Ti", 0.3659, 0.2179, 0.5532], ["Sr", 0.5741, 0.9721, 0.0678], ["Sr", 0.2865, 0.4878, 0.5511], ["O", 0.351, 0.518, 0.7408], ["Sr", 0.5906, 0.1285, 0.7837], ["Ti", 0.8397, 0.8868, 0.7618], ["O", 0.2401, 0.7243, 0.546], ["Sr", 0.9017, 0.5136, 0.1192], ["O", 0.3, 0.8676, 0.9088], ["O", 0.7182, 0.4907, 0.2619], ["Sr", 0.0316, 0.3719, 0.6919], ["Ti", 0.4359, 0.8998, 0.8577], ["O", 0.0253, 0.5961, 0.9653], ["O", 0.2399, 0.6476, 0.9821], ["O", 0.9075, 0.9329, 0.3077], ["O", 0.7546, 0.9901, 0.1257], ["Sr", 0.6729, 0.6582, 0.8784], ["Sr", 0.8319, 0.3246, 0.3456], ["O", 0.7052, 0.1736, 0.9792], ["O", 0.995, 0.4487, 0.3045], ["Sr", 0.282, 0.188, 0.8006], ["O", 0.2542, 0.7386, 0.2475], ["Sr", 0.4156, 0.2486, 0.0508], ["Sr", 0.603, 0.6669, 0.3489], ["Ti", 0.8082, 0.2384, 0.5959], ["Sr", 0.3489, 0.9455, 0.5644], ["Sr", 0.8457, 0.5904, 0.5727], ["Sr", 0.3511, 0.4974, 0.2065], ["O", 0.9591, 0.1905, 0.6391], ["O", 0.3377, 0.8607, 0.3824], ["O", 0.415, 0.6069, 0.4074], ["Ti", 0.2966, 0.706, 0.4014], ["Sr", 0.3951, 0.7539, 0.0865], ["O", 0.9852, 0.1714, 0.3413], ["O", 0.6482, 0.6211, 0.5602], ["Ti", 0.059, 0.5427, 0.3985], ["O", 0.4205, 0.1181, 0.658], ["O", 0.7397, 0.1801, 0.4802], ["O", 0.5459, 0.835, 0.2244], ["O", 0.2039, 0.5627, 0.3623], ["Sr", 0.754, 0.354, 0.8964], ["Ti", 0.627, 0.4884, 0.1408], ["O", 0.3223, 0.1261, 0.4475], ["O", 0.4464, 0.8454, 0.7145], ["O", 0.5184, 0.6018, 0.1631], ["Ti", 0.1917, 0.5072, 0.974], ["O", 0.1002, 0.8864, 0.1567], ["O", 0.1389, 0.0016, 0.668], ["Ti", 0.7902, 0.1326, 0.1015], ["Ti", 0.0066, 0.0561, 0.7363], ["O", 0.8393, 0.7748, 0.6571], ["O", 0.5764, 0.4879, 0.8286], ["O", 0.9799, 0.6884, 0.4137], ["O", 0.952, 0.0857, 0.1161], ["O", 0.7516, 0.7921, 0.3933]]}, "run_times": ["r²SCAN and HSE06 on the channel's crystal in our DFT code (4 atoms): 11 s on 16 vCPUs (Intel Xeon).", "melt, quench and vibrations of the glass with PET-MAD, 6 runs (103 atoms): 1,849 to 2,406 s each on 4 vCPUs (AMD EPYC).", "r²SCAN relaxation of the glass in our DFT code, 6 runs (103 atoms): 170 to 1,278 s each on 16 vCPUs (AMD EPYC, Intel Xeon).", "levels of the glass in our DFT code, once with HSE06 and twice with dielectric-dependent PBE0, 6 runs (103 atoms): 339 to 687 s each on 16 vCPUs (AMD EPYC, Intel Xeon).", "melt and quench of the insulator on the channel with PET-MAD, 10 runs (285 atoms): 785 to 4,150 s each on 16 vCPUs (AMD EPYC, Intel Xeon).", "r²SCAN relaxation of the stack in our DFT code, 10 runs (375 atoms): 524 to 1,068 s each on 16 vCPUs (AMD EPYC, Intel Xeon)."]}